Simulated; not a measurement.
{"formula": "SrLa3P4", "space_group": "P2/c", "property": "relaxed structure and formation energy", "method": {"name": "r²SCAN+rVV10", "program": "dft"}, "notes": ["A learned potential took the relaxation's first steps, and DFT finished it. No distortion of lower symmetry was looked for, except any that an order of spins or orbitals brings, so the crystal may be unstable against one.", "The hull is built from a list of measured and predicted phases of these elements, in the same method. Most of those were relaxed by a learned potential and then loosely by DFT, which in a few left the potential's cell as it was.", "The states at the Fermi level are averaged over about 0.1 eV.", "A label such as La1 counts that element's sites, in the structure's order.", "Our list of phases has no other structure of this formula, so none was compared."], "structure": {"cell": {"a": 7.441, "b": 8.594, "c": 7.445, "beta": 109.59}, "sites": [["Sr", "2e", 0, 0.1244, 0.25], ["La", "2e", 0, 0.6264, 0.25], ["La", "2f", 0.5, 0.3741, 0.25], ["La", "2f", 0.5, 0.8763, 0.25], ["P", "4g", 0.2513, 0.3806, 0.5064], ["P", "4g", 0.2613, 0.1307, 0.9973]], "relaxed_in": "r²SCAN+rVV10", "before_relaxation": {"source": "a calculated one from the Alexandria database", "space_group": "P2/c", "cell": {"a": 7.454, "b": 8.595, "c": 7.46, "beta": 109.55}, "sites": [["Sr", "2e", 0, 0.1244, 0.25], ["La", "2e", 0, 0.6263, 0.25], ["La", "2f", 0.5, 0.3741, 0.25], ["La", "2f", 0.5, 0.8759, 0.25], ["P", "4g", 0.2519, 0.3813, 0.5069], ["P", "4g", 0.2625, 0.1313, 0.9975]]}}, "values": {"formation_energy_eV_per_atom": -1.585, "energy_above_hull_meV_per_atom": 94, "cohesive_energy_eV_per_atom": 5.19, "band_gap_eV": 0.0, "states_at_fermi_level_per_eV_per_atom": 0.81, "unenhanced_sommerfeld_coefficient_mJ_per_K2_per_mol_of_atoms": 1.9, "density_g_per_cm3": 4.65, "volume_Å3_per_atom": 28.03, "magnetic_order": "none", "dimensions_of_bonding": 3, "is_polar": false, "nearest_neighbours_Å": {"La–P": 2.96, "Sr–P": 3.09}, "neighbours": {"Sr": "6 P (2 at 3.09, 2 at 3.10 and 2 at 3.13 Å) [SrP₆ octahedron]", "La1": "6 P (2 at 3.01, 2 at 3.02 and 2 at 3.03 Å) [LaP₆ octahedron]", "La2": "6 P (2 at 2.97, 2 at 2.98 and 2 at 3.07 Å) [LaP₆ octahedron]", "La3": "6 P (2 at 2.96, 2 at 3.04 and 2 at 3.06 Å) [LaP₆ octahedron]", "P1": "5 La at 2.98 to 3.07 Å and 1 Sr at 3.10 Å", "P2": "4 La at 2.96 to 3.04 Å and 2 Sr at 3.09 and 3.13 Å"}, "lowest_mixture_of_other_formulas": [{"formula": "LaP", "space_group": "Fm-3m", "share_of_atoms": 0.75, "formation_energy_eV_per_atom": -1.819, "structure_is_from": "the Materials Project"}, {"formula": "SrP", "space_group": "P-62m", "share_of_atoms": 0.25, "formation_energy_eV_per_atom": -1.258, "structure_is_from": "the Materials Project"}], "energy_above_that_mixture_meV_per_atom": 94}, "notes_on_the_results": {"notes": ["Through its 6 P, Sr shares edges with 2 Sr and 10 La, and corners with 6 La. Through its 6 P, La1 shares edges with 4 Sr and 8 La, and corners with 6 La (La–P–La 176 to 178°). Through its 6 P, La2 shares edges with 2 Sr and 10 La, and corners with 4 Sr and 2 La (La–P–La 178°). Through its 6 P, La3 shares edges with 4 Sr and 8 La, and corners with 2 Sr and 4 La (La–P–La 176 to 178°).", "The formation energy is relative to fcc Sr (ferromagnetic in r²SCAN+rVV10, unlike the real metal; the moments lower that metal by about 8 meV per Sr atom), double hcp La and black P (measured enthalpies usually start from red P or else from white P, which lies higher).", "No lower state came from starting with parallel or opposed spins."], "on_the_method": {"known_error": "On compounds with a large volume per atom in our tests, it missed measured formation enthalpies by 0.06 eV per atom and volumes by 1.7% on average. Its competing phases and elements may have used any of our builds. Put on one zero, their energies agreed within 0.13 meV per atom in nine of ten, but about one magnetic run in fifty ended in another state."}}, "run_times": {"relaxation_and_ground_state": ["The learned potential PET-MAD, first guess at the structure, which DFT may not use (16 atoms): 13 s on 4 vCPUs (Intel Xeon).", "r²SCAN+rVV10 single point, 11 runs (16 atoms): from 8 s (3×3×3 k-mesh, spin-polarised) to 21 s (72 k-points, spin-polarised, light settings) on 16 vCPUs, summing to 2.4 min.", "r²SCAN+rVV10 relaxation (16 atoms, 90 k-points, 4 steps): 13 s on 16 vCPUs (AMD EPYC).", "r²SCAN+rVV10 single point with band energies (16 atoms, 120 k-points, bands at 174 k-points): 22 s on 16 vCPUs (AMD EPYC).", "Together these used 48 vCPU-minutes."]}}